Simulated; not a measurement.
{"conductor": "CoSi2 (fluorite)", "space_group": "Fm-3m (225)", "shape": "a free-standing (110) film", "atoms_in_the_bare_cut's_repeat": "Co4Si8", "cover_on_the_upper_face": "F", "nominal_thickness_nm_at_r²SCAN's_lattice": 0.75, "series": ["The (110) films of CoSi2 (fluorite), with F on the upper face", "Covers on the 0.75 nm (110) film of CoSi2 (fluorite)"], "about": "The ballistic conductance counts the channels that are open along the current, with the atoms at rest. It's the most that this perfect periodic structure could pass, with ideal contacts, and isn't a resistivity: a real line conducts far less once it's longer than a mean free path, and roughness can scatter its surface's states most.", "method": "Plane-wave PAW DFT in VASP, in r²SCAN, PBEsol and RPBE, at 450 eV, with the datasets F, Si and Co, about 13 Å of vacuum and no dipole correction. The structure is r²SCAN's, and in PBEsol and RPBE it's scaled evenly to that method's own bulk volume, without being relaxed again. The self-consistent run, which gives the work function, has a Gaussian smearing of 0.06 eV, and k-points that span 60 Å or more. In its fixed potential we took the bands and their slopes at 852 k-points in r²SCAN, on a mesh that is 3 times as fine near the Fermi level. Our own script then continued each level linearly across its cell of that mesh, found the chemical potential at 300 K, and averaged the number of open channels over the electrons' energies. The bulk's values are calculated likewise, along the same direction. The nominal thickness is that of a layer that holds the conductor's atoms at the bulk's mean volume for an atom. The adsorption energy is over the bare film and half of a molecule of F2, at 0 K and with no zero-point energy, so a negative one binds. 1 fΩ m² is 10⁻¹⁵ Ω m², and one quantum is 77.5 µS.", "structure_found_by": "It's a flat cut through the crystal. It keeps r²SCAN's bulk lattice along its plane, in the shortest repeat. PBEsol relaxed all its atoms, both as cut and from a shaken start with no symmetry. The shaken one ended no lower, to within 5 meV, so r²SCAN then relaxed the other. Longer repeats and other packings weren't searched, so it needn't be the lowest form, and a real film might reconstruct or break up. One F atom in each repeat was then set on the upper face at 6 places in turn, and the whole film was shaken and relaxed in PBEsol. Those ended up to 1.39 eV apart, and r²SCAN relaxed the lowest, in any symmetry that it nearly had and that cost it no energy. It did the same for the next that was over 0.02 eV higher, and this is the lower of the two. Other coverages, other orders and starts beneath the face weren't tried. The cover has one atom in each repeat of the bare film, or 5.0 per nm². It's perfectly ordered, so it changes the bands but scatters nothing. Its atoms lie 3.8 Å apart, in rows that are 5.3 Å apart and run at 0° to [1-10] and 90° to [001]. r²SCAN's relaxation has 0.1 eV of smearing, and k-points that span 40 Å or more. With those it also tried a start with parallel moments and one with mixed signs. No moment of 0.1 μB stayed that lowers the cell by 3 meV, so the final runs start with no spin.", "tests": "Our sums gave free electrons' exact conductance within 1% in one, two and three dimensions, but they can miscount at a node or a small gap, usually upwards, unless the mesh there is very fine. Several metals' bulk conductances are within about 1% of those that a second code, our DFT code, gave by another method, and CoSi's and CuAl2's within 3%. A finer mesh moved most tested bulks' by at most about 1%. In seven films, of Cu, Ru, Mo, NiAl, MoP, CoSi and NbAs, a cutoff of 600 eV, 5 Å more vacuum, denser k-points or a finer mesh for the bands moved r²SCAN's conductance by at most 1.1%, its excess energy by 0.4% and its work function by 0.03 eV (0.7%). ", "lab_check": "The conductance hasn't been checked against measurements. The work functions missed our check, on 24 clean faces of ten elements, in films of 1.5 nm or more, against Derry, Kern and Worth's recommended values (as arXiv:1902.07811 quotes them). On average r²SCAN's were 0.28 eV (5.9%) off, PBEsol's 0.20 eV (4.2%) and RPBE's 0.41 eV (8.7%), mostly too low, where our mark was 5%. Their changes between faces were 38 to 43% off, against a mark of 35%, though about 89% had the right sign.", "results": {"r²SCAN": {"ballistic_conductance_along": {"[1-10]": {"in_quanta_of_2e2_over_h_per_nm_of_width": 5.37, "per_area_of_the_cross_section_per_fOhm_m2": 0.554, "the_bulk's_per_fOhm_m2": 0.799, "over_the_bulk's": 0.694, "over_the_bare_film's": 0.73, "quanta_with_the_chemical_potential_shifted_by_eV": {"-0.2": 5.43, "-0.1": 5.14, "+0.1": 5.56, "+0.2": 5.4}, "conductivity_over_the_bulk's_if_all_states_had_one_lifetime": 0.362}, "[001]": {"in_quanta_of_2e2_over_h_per_nm_of_width": 3.16, "per_area_of_the_cross_section_per_fOhm_m2": 0.326, "the_bulk's_per_fOhm_m2": 0.793, "over_the_bulk's": 0.411, "over_the_bare_film's": 0.487, "quanta_with_the_chemical_potential_shifted_by_eV": {"-0.2": 3.22, "-0.1": 3.4, "+0.1": 3.11, "+0.2": 2.97}, "conductivity_over_the_bulk's_if_all_states_had_one_lifetime": 0.137}}, "density_of_states_at_the_chemical_potential_per_eV_and_atom_of_the_conductor": 0.454, "the_bulk's_density_of_states": 0.32, "mean_of_the_two_faces'_work_functions_eV": 5.35, "adsorption_energy_eV_per_atom": -3.89}, "PBEsol": {"lengths_scaled_by": 0.9999, "ballistic_conductance_along": {"[1-10]": {"in_quanta_of_2e2_over_h_per_nm_of_width": 5.41, "per_area_of_the_cross_section_per_fOhm_m2": 0.558, "the_bulk's_per_fOhm_m2": 0.804, "over_the_bulk's": 0.694, "over_the_bare_film's": 0.731, "quanta_with_the_chemical_potential_shifted_by_eV": {"-0.2": 5.51, "-0.1": 5.02, "+0.1": 5.63, "+0.2": 5.32}, "conductivity_over_the_bulk's_if_all_states_had_one_lifetime": 0.363}, "[001]": {"in_quanta_of_2e2_over_h_per_nm_of_width": 3.27, "per_area_of_the_cross_section_per_fOhm_m2": 0.337, "the_bulk's_per_fOhm_m2": 0.806, "over_the_bulk's": 0.418, "over_the_bare_film's": 0.487, "quanta_with_the_chemical_potential_shifted_by_eV": {"-0.2": 3.6, "-0.1": 3.4, "+0.1": 3.25, "+0.2": 3.04}, "conductivity_over_the_bulk's_if_all_states_had_one_lifetime": 0.147}}, "density_of_states_at_the_chemical_potential_per_eV_and_atom_of_the_conductor": 0.479, "the_bulk's_density_of_states": 0.337, "mean_of_the_two_faces'_work_functions_eV": 5.31, "adsorption_energy_eV_per_atom": -3.74}, "RPBE": {"lengths_scaled_by": 1.0134, "ballistic_conductance_along": {"[1-10]": {"in_quanta_of_2e2_over_h_per_nm_of_width": 5.29, "per_area_of_the_cross_section_per_fOhm_m2": 0.539, "the_bulk's_per_fOhm_m2": 0.783, "over_the_bulk's": 0.688, "over_the_bare_film's": 0.73, "quanta_with_the_chemical_potential_shifted_by_eV": {"-0.2": 5.41, "-0.1": 4.98, "+0.1": 5.54, "+0.2": 5.25}, "conductivity_over_the_bulk's_if_all_states_had_one_lifetime": 0.353}, "[001]": {"in_quanta_of_2e2_over_h_per_nm_of_width": 3.26, "per_area_of_the_cross_section_per_fOhm_m2": 0.331, "the_bulk's_per_fOhm_m2": 0.787, "over_the_bulk's": 0.421, "over_the_bare_film's": 0.495, "quanta_with_the_chemical_potential_shifted_by_eV": {"-0.2": 3.56, "-0.1": 3.41, "+0.1": 3.32, "+0.2": 3.11}, "conductivity_over_the_bulk's_if_all_states_had_one_lifetime": 0.146}}, "density_of_states_at_the_chemical_potential_per_eV_and_atom_of_the_conductor": 0.504, "the_bulk's_density_of_states": 0.354, "mean_of_the_two_faces'_work_functions_eV": 5.15, "adsorption_energy_eV_per_atom": -3.51}}, "agreement_on_the_conductance_per_area": {"[1-10]": {"range_across_methods_as_percent_of_their_mean": 4, "it_is": "below the bulk's in every method"}, "[001]": {"range_across_methods_as_percent_of_their_mean": 3, "it_is": "below the bulk's in every method"}}, "inside_the_film": {"about": "In r²SCAN. The shares of the conductance along [1-10] weigh each state by its projections on the atoms' spheres, which favour d orbitals.", "layers": 4, "spacings_of_the_top_layers_in_the_bulk_and_here_A": [[1.878, 1.78], [1.878, 1.891], [1.878, 1.826]], "the_cover": {"atoms_per_nm2": 5.0, "height_over_the_conductor's_highest_atom_A": 1.51, "bonds_within_1.25_times_its_shortest_A": {"Si": [1.64]}, "percent_of_the_conductance": 1.0}, "percent_of_the_conductance_by_layer_from_the_top": [["CoSi2", 27.4], ["CoSi2", 19.2], ["CoSi2", 19.3], ["CoSi2", 33.0]]}, "structure_in_r²SCAN": {"repeat_A": [[3.757, 0.0, 0.0], [0.0, 5.3132, 0.0]], "currents'_directions": {"[1-10]": [1.0, 0.0, 0.0], "[001]": [0.0, 1.0, 0.0]}, "atoms_A": [["Si", 0.141, 3.983, 7.471], ["Si", 0.141, 1.379, 7.497], ["Co", 2.019, 2.682, 7.391], ["Si", 2.019, 1.353, 9.273], ["Si", 2.019, 3.987, 9.27], ["Co", 0.141, 0.016, 9.293], ["Si", 0.141, 3.96, 11.125], ["Si", 0.141, 1.334, 11.201], ["Co", 2.019, 2.661, 11.185], ["Si", 2.019, 1.232, 12.94], ["Si", 2.019, 4.05, 12.965], ["Co", 0.141, -0.098, 12.945], ["F", -1.738, 1.802, 14.478]]}, "run_times": ["r²SCAN relaxation of a bulk crystal, in VASP, 2 runs (3 atoms): 20 to 49 s each on 16 vCPUs (AMD EPYC).", "r²SCAN bands of a bulk crystal, in VASP (3 atoms): 301 s on 32 vCPUs (AMD EPYC).", "PBEsol relaxation of a bulk crystal, in VASP, 2 runs (3 atoms): 12 to 26 s each on 16 vCPUs (AMD EPYC).", "PBEsol bands of a bulk crystal, in VASP (3 atoms): 138 s on 32 vCPUs (AMD EPYC).", "RPBE relaxation of a bulk crystal, in VASP, 2 runs (3 atoms): 9 to 20 s each on 16 vCPUs (AMD EPYC).", "RPBE bands of a bulk crystal, in VASP (3 atoms): 169 s on 32 vCPUs (AMD EPYC).", "PBEsol relaxation of a film, in VASP, 10 runs (12 to 13 atoms): 62 to 673 s each on 16 vCPUs (AMD EPYC, Intel Xeon).", "r²SCAN relaxation of a film, in VASP, 3 runs (12 to 13 atoms): 397 to 759 s each on 16 vCPUs (AMD EPYC, Intel Xeon).", "r²SCAN single point of a film, in VASP, 7 runs (12 to 13 atoms): 448 to 724 s each on 16 vCPUs (AMD EPYC, Intel Xeon).", "r²SCAN bands of a film, in VASP, 2 runs (12 to 13 atoms): 4,240 to 5,788 s each on 16 vCPUs (AMD EPYC, Intel Xeon).", "r²SCAN single point of a bulk crystal, in VASP (3 atoms): 218 s on 16 vCPUs (AMD EPYC).", "PBEsol bands of a film, in VASP, 2 runs (12 to 13 atoms): 1,827 to 2,248 s each on 16 vCPUs (AMD EPYC, Intel Xeon).", "PBEsol single point of a bulk crystal, in VASP (3 atoms): 67 s on 16 vCPUs (AMD EPYC).", "RPBE bands of a film, in VASP, 2 runs (12 to 13 atoms): 2,834 to 3,669 s each on 16 vCPUs (AMD EPYC).", "RPBE single point of a bulk crystal, in VASP (3 atoms): 69 s on 16 vCPUs (AMD EPYC).", "PBEsol relaxation of a film, in VASP, which ended unfinished, 3 runs (13 atoms): 1,001 to 1,410 s each on 16 vCPUs (AMD EPYC, Intel Xeon).", "r²SCAN relaxation of a molecule, in VASP, 2 runs (2 atoms): 22 to 31 s each on 16 vCPUs (AMD EPYC).", "r²SCAN single point of a molecule, in VASP (2 atoms): 42 s on 16 vCPUs (AMD EPYC).", "PBEsol single point of a film, in VASP (12 atoms): 148 s on 16 vCPUs (AMD EPYC).", "PBEsol relaxation of a molecule, in VASP, 2 runs (2 atoms): 6 to 47 s each on 16 vCPUs (AMD EPYC).", "PBEsol single point of a molecule, in VASP (2 atoms): 12 s on 16 vCPUs (AMD EPYC).", "RPBE single point of a film, in VASP (12 atoms): 154 s on 16 vCPUs (AMD EPYC).", "RPBE relaxation of a molecule, in VASP, 2 runs (2 atoms): 8 to 17 s each on 16 vCPUs (AMD EPYC).", "RPBE single point of a molecule, in VASP (2 atoms): 12 s on 16 vCPUs (AMD EPYC)."]}